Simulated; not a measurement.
{"formula": "Zr3Rh2In3", "space_group": "P-62m", "property": "plasma frequency and Fermi velocity", "method": {"name": "r²SCAN", "program": "The DFT code and BoltzTraP2 26.3.1", "known_error": "In our tests on 28 metals, its plasma frequencies missed the measured ones by 13% in the median and were mostly too high, most of all in the magnets Fe and FeSn, at 1.7 and 2.6 times the measured."}, "notes": ["BoltzTraP2 interpolated the bands from 132 irreducible k-points. The sums over the Fermi surface are at 300 K, without spin–orbit coupling. The plasma frequency is Drude's, unscreened. All electrons are taken to have one mean free path λ, which isn't calculated. Correlations that make electrons heavier are left out."], "structure": {"cell": {"a": 7.439, "c": 3.344}, "sites": [["Zr", "3f", 0.4235, 0, 0], ["Rh", "2d", "1/3", "2/3", 0.5], ["In", "3g", 0.7673, 0, 0.5]], "relaxed_in": "r²SCAN", "starting_structure": "a calculated one, made by putting other elements into a structure from the Materials Project or the Crystallography Open Database and relaxing it with the learned potential PET-OMat"}, "values": {"plasma_frequency_eV": 3.51, "rms_fermi_velocity_1e5_m_per_s": 5.15, "resistivity_times_mean_free_path_1e-16_ohm_m2": 21.5, "lowest_plasma_frequency_eV": 2.51, "highest_plasma_frequency_eV": 4.92, "resistivity_times_mean_free_path_along_best_axis_1e-16_ohm_m2": 12.1, "resistivity_times_mean_free_path_along_worst_axis_1e-16_ohm_m2": 35.4}, "ground_state": {"method": "r²SCAN", "program": "dft", "energy_above_hull_meV_per_atom": 0, "magnetic_order": "none"}, "notes_on_the_results": {"notes": ["The plasma frequency is 2.51 eV in the ab plane and 4.92 along c, with a root mean square of 3.51. On their own k-mesh, these sums have 0.36 states per eV and atom at the Fermi level.", "The resistivity times λ is 35.4 × 10⁻¹⁶ Ω m² in the ab plane and 12.1 along c, with a harmonic mean of 21.5."]}, "run_times": {"this_property": ["r²SCAN single point with band energies, 2 runs (8 atoms, 324 k-points): 22 s (bands at 64 k-points) and 29 s (bands at 132 k-points) on 4 vCPUs (AMD EPYC).", "r²SCAN single point with band energies (8 atoms, 324 k-points, bands at 320 k-points): 25 s on 16 vCPUs (AMD EPYC).", "BoltzTraP2, band interpolation and Boltzmann transport, 2 runs (8 atoms, 5 bands): 5 s (64 irreducible k-points) and 5 s (132 irreducible k-points) on 4 vCPUs (AMD EPYC).", "Together these used 11 vCPU-minutes."]}}